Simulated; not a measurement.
{"formula": "Na3Li3MgI8", "space_group": "R-3m", "property": "orbital make-up of the electronic states", "method": {"name": "r²SCAN+rVV10, with Löwdin's projections of the states", "program": "our DFT code", "known_error": "In our tests on 61 crystals, our DFT code and VASP agreed within 0.05 eV on a centre and 1 point on a share nine times in ten, but another choice of orbitals often changes a share by 10 to 60% of itself, and typically moves a centre by 0.1 eV, or by 0.3 for an early metal's d and 0.7 for a metal's p."}, "notes": ["Our DFT code projects the states on free atoms' orbitals, made orthogonal by Löwdin's method, and our own script averages over energy, so counts and shares are approximate.", "A shell's centre is the mean energy of the middle 80% of its filled states, over all its element's atoms, and its marks are the means around their 10% and 90% points. Its count includes its share of the bonds, so a formally empty shell has one too.", "Energies are from the valence-band top, and states are counted down to −17 eV. A shell may have gaps between its marks, so its centre is a mean and needn't be a level. Weight in a distant band can pull a mark far out, and the centre too.", "The shares of the highest filled and the lowest empty state are means over any states that are degenerate with them. Those within 0.3 eV can differ, since a flatter band nearby can outweigh that state.", "These states are calculated without spin–orbit coupling, which would split I 5p.", "The remaining notes are on the crystal's structure and ground state.", "The gap of a halide in r²SCAN+rVV10 is typically 25 to 35% too narrow, by our tests.", "With spin–orbit coupling a gap in r²SCAN+rVV10 is usually too narrow, so it needn't be nearer the real one than the gap without."], "caution": "Some of these results are doubtful; see the notes after them.", "values": {"filled_shells": {"I 5p": {"electrons_per_atom": 5.7, "centre_eV": -1.24, "lower_mark_eV": -2.5, "upper_mark_eV": -0.3}}, "shares_within_0.3_eV_of_the_valence_band_top_percent": {"I 5p": 99, "the rest": 1}, "shares_within_0.3_eV_of_the_conduction_band_bottom_percent": {"I 5p": 19, "the rest": 81}, "shares_of_the_highest_filled_state_percent": {"I 5p": 99, "the rest": 1}, "shares_of_the_lowest_empty_state_percent": {"I 5p": 18, "the rest": 82}}, "structure": {"cell": {"a": 8.608, "c": 21.734}, "sites": [["Na", "9d", 0.5, 0, 0.5], ["Li", "9e", 0.5, 0, 0], ["Mg", "3a", 0, 0, 0], ["I", "6c", 0, 0, 0.2558], ["I", "18h", 0.1641, 0.8359, 0.0762]], "relaxed_in": "r²SCAN+rVV10", "starting_structure": "a calculated one from the Alexandria database"}, "ground_state": {"method": "r²SCAN+rVV10", "program": "our DFT code", "energy_above_hull_meV_per_atom": 8, "magnetic_order": "none"}, "notes_on_the_results": {"notes": ["The rest of the states lies in shells that aren't named, such as most elements' outer s, or in no orbital, as between the atoms. At the conduction-band bottom it is so large that the named shells are a poor description. Most metals' empty p shells aren't projected on, so their neighbours' counts and shares take in part of that weight."]}, "run_times": {"this_property": ["Our DFT code, r²SCAN+rVV10 single point with density of states (15 atoms, 4×4×4 k-mesh, 8×8×8 k-mesh for the density of states): 51 s on 16 vCPUs (Intel Xeon)."]}}